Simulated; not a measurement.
{"formula": "Sc5Ru4Cd", "space_group": "P4/mmm", "property": "Bader charges", "method": {"name": "r²SCAN, with Bader's analysis of the density", "program": "our DFT code", "known_error": "In our tests on over 100 crystals, our DFT code's and VASP's mean charges of an element differed by 0.01 e in the median, and by about 0.3 e at most, in perchlorates, where our DFT code's match a calculation with all the electrons."}, "notes": ["Sites are numbered by element in the order of the structure's list, and are given only where an element's atoms differ by 0.05 e or more.", "A Bader charge is not an oxidation state: in a salt it's usually smaller, and in an alloy it also counts how the atoms share the space.", "Our own script averages the atoms' charges, and gives any maximum of the density on a bond between two like atoms of a non-metal or metalloid to those atoms.", "Electrons between the atoms, as in an electride, count as an atom's unless the density has a maximum there."], "values": {"mean_charges_e": {"Sc": 1.47, "Ru": -1.62, "Cd": -0.89}, "charges_of_unlike_sites_e": {"Sc1": 1.49, "Sc2": 1.49, "Sc3": 1.44, "Ru1": -1.53, "Ru2": -1.71}, "mean_basin_volumes_Å3": {"Sc": 10.6, "Ru": 23.5, "Cd": 27.3}}, "structure": {"cell": {"a": 3.224, "c": 16.777}, "sites": [["Sc", "1a", 0, 0, 0], ["Sc", "2g", 0, 0, 0.1878], ["Sc", "2g", 0, 0, 0.373], ["Ru", "2h", 0.5, 0.5, 0.0956], ["Ru", "2h", 0.5, 0.5, 0.2873], ["Cd", "1d", 0.5, 0.5, 0.5]], "relaxed_in": "r²SCAN", "starting_structure": "a calculated one from the Open Quantum Materials Database"}, "ground_state": {"method": "r²SCAN", "program": "our DFT code", "energy_above_hull_meV_per_atom": 0, "magnetic_order": "none"}, "run_times": {"this_property": ["Our DFT code, r²SCAN single point with Bader charges (10 atoms, 484 k-points): 31 s on 4 vCPUs (Intel Xeon)."]}}